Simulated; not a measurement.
{"formula": "Ba4Ga2O7", "space_group": "P2_1/c", "property": "point defect", "of": {"defect": "O vacancy", "site": ["O", "4e", 0.0064, 0.6559, 0.1816]}, "method": {"name": "DD-RSH-CAM supercell at one k-point, with the atoms held where r²SCAN left them after a search in PBEsol, and corrected for its size", "program": "VASP 6.6.1, with our DFT code for the band gap and the permittivities, and pydefect 0.10.1 for the correction", "known_error": "Seven anion vacancies' levels were 0.2 eV from measured ones on average."}, "notes": ["In our tests on nine oxides of Zn, Cd or main-group metals, DD-RSH-CAM's gap was always wider than the measured one, by 0.7 eV on average. So this gap may be too wide, and levels may lie nearer one edge or both than is given.", "The remaining notes are on the crystal's structure and ground state.", "The gap in r²SCAN is typically 20 to 30% too narrow, by our tests."], "caution": "Some of these results are doubtful; see the notes after them.", "values": {"host_band_gap_eV": 6.56, "stable_charges": [2, 0], "further_charges_may_be_stable": true, "transition_levels": [{"charges": "+2/0", "above_valence_band_eV": 4.36, "below_conduction_band_eV": 2.2}]}, "structure": {"cell": {"a": 17.72, "b": 10.683, "c": 7.293, "beta": 98.77}, "sites": [["Ba", "4e", 0.0773, 0.0841, 0.6754], ["Ba", "4e", 0.0964, 0.7144, 0.5066], ["Ba", "4e", 0.2452, 0.2142, 0.9566], ["Ba", "4e", 0.2503, 0.5452, 0.7945], ["Ba", "4e", 0.4043, 0.7365, 0.5486], ["Ba", "4e", 0.4194, 0.1044, 0.6696], ["Ga", "4e", 0.0661, 0.0737, 0.2036], ["Ga", "4e", 0.2652, 0.5599, 0.299], ["Ga", "4e", 0.4106, 0.071, 0.187], ["O", "2a", 0, 0, 0], ["O", "4e", 0.0064, 0.6559, 0.1816], ["O", "4e", 0.1001, 0.5682, 0.8381], ["O", "4e", 0.1418, 0.1848, 0.1793], ["O", "4e", 0.1827, 0.5344, 0.4186], ["O", "4e", 0.2609, 0.0613, 0.6176], ["O", "4e", 0.2842, 0.7196, 0.2319], ["O", "4e", 0.3445, 0.1773, 0.2837], ["O", "4e", 0.3524, 0.0023, 0.9682], ["O", "4e", 0.4254, 0.5638, 0.8481], ["O", "4e", 0.4946, 0.1603, 0.1497]], "relaxed_in": "r²SCAN", "starting_structure": "a measured one from the Crystallography Open Database"}, "ground_state": {"method": "r²SCAN", "program": "our DFT code", "energy_above_hull_meV_per_atom": 0, "magnetic_order": "none"}, "notes_on_the_results": {"notes": ["Charges from +2 to 0 were calculated, in a supercell of 156 atoms whose images lie 12.9 Å apart. There, at one mean-value k-point, away from Γ, VASP relaxed seven defect structures with PBEsol, and then, with r²SCAN, the best at each charge that the defect held. A relaxation stops, often at its first step in the second functional, once it is predicted to gain under 4 meV more in the first or 8 meV in the second, and that gain is counted. One that runs out of steps may have up to 50 meV left. The size correction (after Kumagai and Oba) uses a static permittivity taken as 22 to 23 by axis. In our DFT code's perturbation theory with r²SCAN a polar vibration is too near zero in frequency to fix the permittivity, and that vibration is taken as real and very soft. Of three sites it is on the one that is lowest at a charge of +2, by 1.04 and 1.41 eV in PBEsol. Its other charges were started only there, and on another site its levels may differ. Of the eleven sites that O has, only three were calculated.", "VASP then ran DD-RSH-CAM on three of the defect's structures and on the perfect cell, with the atoms held. Those are the states that were stable in r²SCAN or might become so, and the hybrid hasn't tested any other charge. The valence-band top is the perfect cell's highest level, moved by r²SCAN's step from its k-point to the true top, and the gap of 6.6 eV is DD-RSH-CAM's by our DFT code. DD-RSH-CAM's share of exact exchange falls from 100% at short range to 27% at long range, which is the inverse of the crystal's electronic permittivity, and is half way between at 0.4 Å.", "As the Fermi level rises through the gap, the defect's charge goes from +2 to 0. (+2/0) lies 4.36 eV above the valence-band top and 2.20 eV below the conduction-band bottom. It takes more than one electron at once (negative U), and there the charge +1 lies 0.43 eV higher. No negative state was found to be stable in the gap.", "Counting from the valence-band top, the study from r²SCAN's energies, in HSE06's gap of 5.0 eV, has (+2/0) at 3.11 eV. That puts (+2/0) 1.93 eV below HSE06's conduction-band bottom.", "At a charge of +2, its nearest Ga (at first 1.86 Å away) moves about 0.8 Å outwards. At a charge of 0, its nearest Ga (at first 1.86 Å away) moves about 0.4 Å inwards.", "At a charge of +1, DD-RSH-CAM leaves a force of 0.9 eV/Å, net of any in the perfect cell, on an atom of a localised state that misses being stable by 0.43 eV, so that state might gain up to some tenths of an eV by relaxing.", "No run was made at a negative charge, since the search stops where PBEsol shows no level of the defect's own for more electrons, so such a state isn't ruled out."]}, "run_times": {"this_property": ["Our DFT code, r²SCAN DFPT permittivity and Born charges with their ground state (78 atoms, 12 k-points, further k-points of its own for the field's response): 2.6 min on 16 vCPUs (Intel Xeon).", "Our DFT code, RPA@r²SCAN dielectric matrix at one q-point with its ground state (78 atoms, 2 k-points, 5,693 empty bands, 100 eV screening cutoff): 30 min on 16 vCPUs (AMD EPYC).", "Our DFT code, DD-RSH-CAM single point (78 atoms, 4 k-points): 13 min on 32 vCPUs (AMD EPYC).", "Our DFT code, DD-RSH-CAM's screened stand-in single point with band energies (78 atoms, 4 k-points, bands at 1 k-point): 16 min on 32 vCPUs (AMD EPYC).", "Our DFT code, r²SCAN single point (78 atoms, 12 k-points): 63 s on 4 vCPUs (Intel Xeon 6975P-C).", "Our DFT code, HSE06 single point with band energies (78 atoms, 4 k-points, bands at 1 k-point): 11 min on 32 vCPUs (AMD EPYC).", "Our DFT code, r²SCAN single point with band energies (78 atoms, 16 k-points, bands at 4 k-points): 1.9 min on 16 vCPUs (Intel Xeon).", "Our DFT code, r²SCAN DFPT Γ-point phonons, permittivity and Born charges with their ground state (78 atoms, 12 k-points, further k-points of its own for the field's response): 18 min on 16 vCPUs (AMD EPYC).", "pydefect, finite-size charge corrections, 10 runs: 2 to 3 s each on 4 vCPUs, summing to 27 s.", "Its runs, timed or not, include those on the perfect crystal, and the semilocal search for the defect's structures."]}}